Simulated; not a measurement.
{"material": "4 layers of BN, stacked as Ab Ca Ab Bc", "series": ["4 layers of BN: the stacking changes"], "method": "Plane-wave PAW DFT in VASP, with static nuclei and a dipole correction, for a free-standing stack. It's relaxed in r²SCAN+rVV10 at 550 eV and 15×15 k-points, and again in each of rev-vdW-DF2, optB86b-vdW and LDA, on that method's own lattice. The lattice is the lone layer's. HSE06-D3(BJ) gives single points on the r²SCAN+rVV10 structures, at 450 eV and 12×12 k-points. Levels are generalised Kohn–Sham ones, on the mesh and the lines of symmetry, or for HSE06 on its mesh and at the main method's edges and valleys. Spin–orbit coupling is left out unless it's named, and starts with spin were tried in r²SCAN+rVV10. Each layer's type of structure is assumed, and it may never have been made in that form. The stacking is chosen, and keeps its threefold symmetry. It needn't be the lowest. The FFT grids are set by hand, so that compared runs share them, and VASP warns wherever one is under its accurate size.", "definitions": "A stacking's letters are its planes' sites from the bottom, with capitals for the anions and a space between layers. Two layers are parallel if the sites run the same way from the first plane of each to its second. The binding energy is against the layers alone on the same lattice, per area of one interface, and a spacing is between the facing planes of atoms. The potential's step is the electrostatic potential in the vacuum above less that below, and so is positive where the dipole points up. An electron's vacuum level is that much higher below than above. The polarisation is the dipole per area, which is ε₀ times the step. The moved electrons are those that cross the middle of a gap as the layers are put together.", "known_errors": ["Against measurements, r²SCAN+rVV10's mean absolute error, as a share of their mean, is 16% for the steps of BN's and four dichalcogenides' parallel stacks of 2 to 6 layers (chiefly Wang et al., arXiv:2108.07659, and Cao et al., arXiv:2407.20303; 14 values, mostly too low; 18% in changes between like cases, with 13 of 16 the right way; mark met); 0.3% for hexagonal layers' lattice constants, against their bulk crystals' (11 values, mostly too high; 2.2% in changes between like cases, with 53 of 53 the right way; mark met); 1.6% for the distances between layers' middles, against their bulk crystals' (13 values, mostly too high; 3.4% in changes between like cases, with 67 of 67 the right way; mark met). The marks are our own, and were set beforehand.", "r²SCAN+rVV10's steps are 10% off measured ones in bilayers and 20% in thicker stacks, for BN and dichalcogenides. It puts MoS₂'s above those of WS₂, MoSe₂ and WSe₂, where the one study of all four puts it lowest.", "The LDA has no long-range dispersion. Its binding energies in an early sample of bilayers differ from r²SCAN+rVV10's by 34% (144 cases, mostly below, and 50% at worst).", "Band edges and gaps weren't checked against measurements. These methods' gaps, HSE06's included, are usually under a free layer's quasiparticle gap."], "layers": [{"layer": "BN", "structure": "a flat honeycomb", "r²SCAN+rVV10": {"own_lattice_constant_A": 2.498, "strain_percent": 0.0, "size_of_its_own_step_V": 0.0}}], "each_layer_against_the_one_below": ["parallel", "parallel", "parallel"], "lattice_constant_A": {"r²SCAN+rVV10": 2.498, "rev-vdW-DF2": 2.509, "optB86b-vdW": 2.51, "LDA": 2.489}, "binding_energy_meV_per_A2": {"r²SCAN+rVV10": 21.25, "LDA": 10.3}, "spacings_from_the_bottom_A": {"r²SCAN+rVV10": [3.276, 3.264, 3.278], "rev-vdW-DF2": [3.27, 3.259, 3.272], "optB86b-vdW": [3.256, 3.248, 3.258], "LDA": [3.225, 3.23, 3.229]}, "potential's_step_mV": {"r²SCAN+rVV10": 123.3, "rev-vdW-DF2": 141.3, "optB86b-vdW": 145.8, "LDA": 147.3, "HSE06-D3(BJ)": 116.9}, "methods_agree_on_its_sign": "yes", "polarisation_pC_per_m": {"r²SCAN+rVV10": 1.092, "rev-vdW-DF2": 1.251, "optB86b-vdW": 1.291, "LDA": 1.304, "HSE06-D3(BJ)": 1.035}, "rise_of_the_mean_potential_at_the_atoms_from_each_layer_to_the_next_mV": {"r²SCAN+rVV10": [-90.4, 119.8, 94.0], "rev-vdW-DF2": [-103.1, 136.3, 108.1], "rev-vdW-DF2 with spin–orbit coupling": [-103.1, 136.3, 108.1], "optB86b-vdW": [-112.5, 140.5, 117.9], "LDA": [-126.2, 142.4, 131.1], "HSE06": [-87.0, 113.3, 91.1]}, "electrons_moved_up_across_each_gap_1e12_per_cm2": {"r²SCAN+rVV10": [2.98, -3.23, -2.94]}, "gap_eV": {"r²SCAN+rVV10": 4.866, "rev-vdW-DF2": 4.234, "rev-vdW-DF2 with spin–orbit coupling": 4.234, "optB86b-vdW": 4.242, "LDA": 4.106, "HSE06": 5.602}, "valence_and_conduction_edges_against_the_vacuum_above_eV": {"r²SCAN+rVV10": [-5.895, -1.029], "rev-vdW-DF2": [-5.81, -1.577], "rev-vdW-DF2 with spin–orbit coupling": [-5.81, -1.577], "optB86b-vdW": [-5.769, -1.527], "LDA": [-5.886, -1.78], "HSE06": [-6.438, -0.835]}, "their_places": {"r²SCAN+rVV10": ["0.95 of the way from Γ to K, with 14%, 78%, 8% and 0% on the layers from the bottom", "M, with 6%, 21%, 40% and 33% on the layers from the bottom"], "rev-vdW-DF2 with spin–orbit coupling": ["0.98 of the way from Γ to K, with 5%, 93%, 2% and 0% on the layers from the bottom", "M, with 5%, 19%, 39% and 38% on the layers from the bottom"], "HSE06": ["0.95 of the way from Γ to K, with 16%, 76%, 8% and 0% on the layers from the bottom", "M, with 6%, 22%, 39% and 33% on the layers from the bottom"]}, "r²SCAN+rVV10_structure": {"cell_A": [[2.1632, -1.2489, 0.0], [2.1632, 1.2489, 0.0], [0.0, 0.0, 24.0]], "fractional_positions": {"N": "0.0000 0.0000 0.2954; 0.6667 0.6667 0.4320; 0.0000 0.0000 0.5680; 0.3333 0.3333 0.7046", "B": "0.3333 0.3333 0.2955; 0.0000 0.0000 0.4320; 0.3333 0.3333 0.5680; 0.6667 0.6667 0.7045"}}, "run_times": ["r²SCAN+rVV10 relaxation in VASP, 3 runs (2 atoms): 38 to 69 s each on 8 vCPUs (AMD EPYC).", "r²SCAN+rVV10 relaxation in VASP (8 atoms): 445 s on 16 vCPUs (AMD EPYC).", "r²SCAN+rVV10 single point and bands in VASP (8 atoms): 116 s on 32 vCPUs (AMD EPYC).", "rev-vdW-DF2 relaxation in VASP, 3 runs (2 to 8 atoms): 31 to 374 s each on 8 vCPUs (AMD EPYC, Intel Xeon).", "rev-vdW-DF2 single point and bands in VASP (8 atoms): 189 s on 16 vCPUs (Intel Xeon).", "rev-vdW-DF2 single point and bands with spin–orbit coupling in VASP (8 atoms): 330 s on 32 vCPUs (AMD EPYC).", "optB86b-vdW relaxation in VASP, 3 runs (2 to 8 atoms): 43 to 414 s each on 8 vCPUs (AMD EPYC, Intel Xeon).", "optB86b-vdW single point and bands in VASP (8 atoms): 70 s on 16 vCPUs (AMD EPYC).", "LDA relaxation in VASP, 3 runs (2 to 8 atoms): 16 to 233 s each on 8 vCPUs (AMD EPYC, Intel Xeon).", "LDA single point and bands in VASP (8 atoms): 36 s on 16 vCPUs (Intel Xeon).", "r²SCAN+rVV10 single points with spin in VASP (8 atoms): 268 s on 16 vCPUs (AMD EPYC).", "r²SCAN+rVV10 single points of the layers, together and alone, in VASP (8 atoms): 239 s on 16 vCPUs (AMD EPYC).", "HSE06-D3(BJ) single point in VASP (8 atoms): 334 s on 32 vCPUs (AMD EPYC)."]}